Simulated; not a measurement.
{"formula": "K2ScSi4O10F", "space_group": "I4/m", "property": "band gap under pressure", "method": {"name": "r²SCAN, from cells of slightly less and more volume with the shape and atoms relaxed, at 0 K", "program": "dft", "known_error": "In our tests of r²SCAN on nine mostly stiff crystals without moments, the gap's dE/d ln V was on average 1.0 eV from the measured one and its dE/dP 7 meV per GPa, though a soft crystal's error per GPa can be many times that."}, "notes": ["The remaining notes are on the crystal's structure and ground state.", "The gap in r²SCAN is typically 20 to 30% too narrow, by our tests."], "values": {"gap_slope_with_pressure_meV_per_GPa": 45.2, "gap_slope_with_log_volume_eV": -3.38, "least_direct_gap_slope_with_log_volume_eV": -3.44, "hydrostatic_bulk_modulus_GPa": 74.8}, "structure": {"cell": {"a": 11.221, "c": 8.169}, "sites": [["K", "8h", 0.1832, 0.1819, 0], ["Sc", "4e", 0, 0, 0.2551], ["Si", "16i", 0.0112, 0.6863, 0.3084], ["O", "8h", 0.183, 0.4466, 0], ["O", "16i", 0.0014, 0.1842, 0.2348], ["O", "16i", 0.1138, 0.6149, 0.2048], ["F", "2a", 0, 0, 0], ["F", "2b", 0, 0, 0.5]], "relaxed_in": "r²SCAN", "starting_structure": "a measured one from the Crystallography Open Database"}, "ground_state": {"method": "r²SCAN", "program": "dft", "energy_above_hull_meV_per_atom": 0, "band_gap_eV": 5.42, "magnetic_order": "none"}, "notes_on_the_results": {"notes": ["With 2% less and more volume (steps of 0.02 in ln V), and the shape and atoms relaxed, the pressure changes by +1.56 and −1.44 GPa, which is a bulk modulus of 74.8 GPa. Each 1% of volume changes a by 0.27% and c by 0.45%.", "The r²SCAN gap changes by +69 meV when squeezed and by −66 meV when stretched, so dE/d ln V is −3.38 eV and dE/dP is 45.2 meV per GPa.", "The least direct gap changes by +69 meV when squeezed and by −69 meV when stretched, so its dE/d ln V is −3.44 eV and its dE/dP is 45.9 meV per GPa."]}, "run_times": {"this_property": ["r²SCAN relaxation in a fixed cell, 5 runs (36 atoms, 96 k-points): from 19 s (3 steps) to 35 s (5 steps) on 16 vCPUs (AMD EPYC), summing to 2.1 min.", "r²SCAN single point with band energies, 3 runs (36 atoms, 3×3×3 k-mesh, bands at 32 k-points): 11 to 13 s each on 16 vCPUs (AMD EPYC), summing to 37 s.", "Together these used 44 vCPU-minutes."]}}